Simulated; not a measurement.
{"material": "amorphous As₂₉Se₇₁", "nominal_atomic_percent": {"As": 29.0, "Se": 71.0}, "how_its_cells_were_made": "A learned potential (a NEP) cooled 6 melts of about 100 atoms (starting temperature 1200 K) at 0.7 K/ps, under 0.3 GPa, and another, PET-MAD, annealed them. VASP, in r²SCAN+rVV10 without spin, then relaxed each glass's atoms and volume at 0 K. The melts were cooled under a load, which was chosen to bring six trial glasses near their measured densities. So fast a quench leaves more disorder than a real glass has, and the composition may really crystallise or unmix.", "cell": "Number 5 of 6. One cell's values scatter about the glass's.", "atoms_in_the_cell": {"As": 28, "Se": 69}, "structure": {"method": "A learned potential's quench, last relaxed in r²SCAN+rVV10 by our DFT code.", "cubic_cell_side_angstrom": 14.104, "positions_angstrom": {"As": [[0.36, 7.09, 7.88], [5.67, 9.6, 8.1], [9.63, 3.6, 12.42], [1.59, 13.71, 9.46], [6.42, 4.42, 11.52], [13.84, 3.42, 8.23], [9.16, 1.77, 5.18], [10.34, 7.49, 2.17], [10.04, 0.1, 8.32], [11.96, 6.27, 13.34], [8.32, 4.36, 2.89], [7.84, 13.55, 13.54], [1.25, 7.18, 13.97], [3.47, 3.42, 7.07], [12.54, 10.63, 2.99], [5.43, 10.89, 1.23], [6.55, 13.44, 3.95], [12.19, 13.79, 1.66], [2.13, 10.53, 7.57], [5.37, 2.89, 2.11], [8.33, 10.01, 11.96], [0.16, 1.77, 3.47], [12.0, 10.21, 8.2], [2.67, 13.55, 3.32], [11.87, 10.08, 12.01], [8.72, 9.53, 6.49], [5.06, 10.97, 10.26], [2.16, 3.42, 1.21]], "Se": [[5.55, 13.48, 12.7], [8.78, 0.04, 11.43], [1.97, 6.5, 4.95], [13.12, 9.47, 0.9], [5.35, 13.32, 1.84], [8.56, 0.47, 3.19], [13.66, 0.46, 10.4], [8.22, 8.32, 1.34], [10.71, 12.08, 2.5], [12.9, 4.18, 6.12], [10.61, 2.29, 9.2], [6.15, 5.23, 2.29], [0.51, 13.7, 4.46], [5.46, 9.97, 3.44], [0.39, 11.76, 8.7], [8.08, 0.58, 6.96], [11.26, 8.87, 3.98], [0.96, 1.24, 1.22], [1.81, 11.49, 2.36], [1.86, 5.72, 12.15], [2.78, 10.78, 11.06], [3.11, 6.65, 1.41], [3.96, 13.94, 6.92], [5.69, 13.27, 10.38], [6.21, 2.82, 9.67], [3.88, 2.58, 9.34], [5.91, 9.72, 12.07], [4.17, 2.81, 0.01], [3.29, 3.0, 3.33], [13.62, 5.85, 0.95], [6.8, 7.85, 9.26], [8.64, 5.19, 10.89], [1.12, 1.8, 7.3], [7.38, 3.09, 13.3], [7.47, 11.14, 7.81], [9.53, 3.69, 7.62], [9.34, 6.25, 3.98], [13.42, 11.25, 13.5], [13.51, 2.95, 12.97], [4.95, 5.42, 7.27], [8.61, 7.87, 13.17], [2.3, 12.92, 11.75], [7.25, 7.57, 6.93], [12.51, 4.67, 11.58], [10.86, 1.05, 0.19], [1.47, 5.16, 8.7], [7.45, 11.16, 3.8], [11.88, 1.54, 3.19], [3.87, 12.39, 5.17], [13.79, 8.81, 11.3], [10.28, 4.89, 0.31], [12.72, 7.42, 9.73], [0.59, 10.0, 5.8], [4.29, 6.06, 5.12], [5.02, 1.76, 5.96], [11.29, 11.54, 10.13], [3.14, 10.84, 0.53], [11.15, 5.34, 7.18], [11.85, 13.83, 6.78], [3.6, 7.27, 11.91], [7.48, 3.55, 5.01], [10.99, 13.97, 12.22], [11.07, 11.65, 6.37], [2.19, 8.36, 8.72], [4.84, 6.74, 13.87], [1.89, 8.77, 4.27], [0.91, 2.19, 11.4], [8.7, 11.32, 13.91], [10.24, 8.59, 8.07]]}}, "density": {"method": "The volume that VASP's r²SCAN+rVV10 gave after the learned potential's quench.", "known_error": "It was about 4% under the measured density in 32 chalcogenide glasses and films.", "g_per_cm3": 4.47}, "thermal_conductivity": {"method": "Calculated by the harmonic theory of Allen and Feldman, in r²SCAN+rVV10 without spin, by our plane-wave PAW DFT code. That relaxed the cell's atoms again at its volume, to 0.003 eV/Å, and found its force constants by perturbation theory, at 300 eV and Γ. They were interpolated to 4×4×4 wavevectors, with the long-ranged forces of the Born charges. A mode's diffusivity sums its couplings to the others by the heat flux, and we gave that sum's delta function a Gaussian's standard deviation of 0.38 meV, which is four spacings of the lower half of the modes. The modes have Bose–Einstein statistics, and the structure is frozen at every temperature. Anharmonicity, the long free paths of sound waves, any electrons' heat and a film's interfaces are left out.", "known_error": "It usually reads low, and it failed its check on changes. For about 35 chalcogenide glasses and films at room temperature, it gave a median of about 0.75 of the measured value, and 0.6 to 1.15 for eight in ten. Most bulk selenides read about 0.7, as did Ge₂Sb₂Te₅, the best-measured film, while one laboratory's films and two Te-rich glasses mostly read high. It followed the changes among bulk Ge–Ga–Se glasses, but among like tellurides it did worse than assuming none. Other temperatures are unchecked, and many such glasses soften or crystallise below 600 K.", "cautions": ["Some of these results are doubtful; see the notes after them."], "at_300_k_w_per_m_k": 0.156, "along_x_y_and_z_at_300_k_w_per_m_k": [0.172, 0.165, 0.131], "by_temperature_w_per_m_k": {"100 K": 0.141, "150 K": 0.149, "200 K": 0.153, "250 K": 0.155, "300 K": 0.156, "400 K": 0.157, "500 K": 0.158, "600 K": 0.158}, "notes_on_the_results": {"cautions": ["In this cell, some interpolated modes away from Γ are imaginary, and are left out."]}}, "dielectric_response": {"method": "Perturbation theory in r²SCAN+rVV10 by our DFT code, on one shifted k-point, with the ions' part from the harmonic modes at Γ. One soft mode can dominate that part in a cell.", "known_error": "These weren't checked against measurements, and defect levels in a quenched cell's gap can inflate them. In 99 chalcogenide cells the electronic constant was a median 6% above that of a method in VASP, and the static one 9%.", "electronic_dielectric_constant": 8.51, "static_dielectric_constant": 12.7, "mean_born_charges_e": {"As": 1.89, "Se": -0.77}}, "run_times": ["r²SCAN+rVV10 relaxation, perturbation theory with a field and Allen–Feldman sums in our DFT code (97 atoms): 894 s on 16 vCPUs (AMD EPYC)."]}